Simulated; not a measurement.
{"material": "amorphous Sr₀.₈Mg₀.₂O₁ on 4H-SiC", "family": "amorphous insulators on GaN and silicon carbide", "design": {"channel": "4H-SiC", "host": "Sr", "guest": "Mg", "share": 0.2, "nitrogen": 0}, "what": "one cell of amorphous Sr₀.₈Mg₀.₂O₁", "formula": "Mg11Sr44O55", "method": "Quenched from the melt with the learned potential PET-MAD, which also gave the vibrations, and relaxed with its cell in r²SCAN (our DFT code). The gap with vibrations is from one snapshot, so its difference from the gap at rest is noisy. A gap is at Γ. It passes over one filled level for every 20 anions, and up to as many empty ones that are spread over fewer than ten atoms. Our DFT code is version 0.2.0, and VASP is version 6.6.1, in our patched build r10. PET-MAD gives forces in two ways, as the gradient of its energy and by a quicker direct prediction, which needn't agree with it. This cell was quenched with the gradient, and the glasses in the method's own check against measurements with the direct forces. The optical permittivity is from r²SCAN in VASP.", "check_against_measurements": {"summary": "Barriers for holes were compared with 18 photoemission values from three groups, mostly of simple oxides on GaN. A change of insulator within one group's values was 0.63 eV off, against 1.03 eV for predicting no change, but among the metal oxides alone it was hardly better than predicting no change. Barriers for electrons failed the same check (1.6 eV off, no better than no change), and oxynitrides, the interface's own dipole and the other properties are unchecked.", "properties": {"barrier for holes": {"bar": "missed, with an error in a change of 0.63 eV, where 0.5 was allowed and predicting no change gives 1.03", "least_change_taken_as_resolved": "0.65 eV"}}, "failed": {"barrier for electrons": "an error in a change of 1.63 eV, against a bar of 0.50 and 1.60 for predicting no change"}}, "known_limit": "Against 12 measured cases on GaN and SiC, ten of this method's conduction edges were within about 0.8 eV, as often high as low. MgO's was about 3 eV too low, and that of an oxide of Al and Ti 1.5 eV too high. So a change in the barrier for electrons between insulators was no better than predicting none.", "caveats": ["By our own rule, a cell is partly crystallised if its cations' strongest Bragg peak is over half a perfect crystal's. Glassy ones have 0.15 to 0.4 of it, and some lie between.", "The hybrid's gaps of these glasses can miss those of real films by about 2 eV either way. Silica's is 9.9 eV against a measured 8.9 (Afanas'ev and Stesmans, 2000), and MgO's barriers on GaN are 2.3 eV for holes and 0.1 for electrons, against a measured 1.2 and 2.8 (Supardan and colleagues, 2019)."], "quench_ps": 13.8, "partly_crystallised": false, "density_g_cm3": 4.273, "optical_permittivity_zz": 3.355, "gap_ev": {"r2scan": 2.613, "hse06": 3.544, "dielectric_dependent_pbe0": 4.666, "dielectric_dependent_pbe0_with_vibrations": 4.631}, "cations": {"Mg": {"anions_around": 4.0, "median_bond_angstrom": 2.005}, "Sr": {"anions_around": 5.318, "median_bond_angstrom": 2.532}}, "largest_force_left_ev_angstrom": 0.048, "structure_from_learned_potential": {"lattice_angstrom": [[12.5, 0.0, 0.0], [0.0, 12.5, 0.0], [0.0, 0.0, 12.5]], "sites_fractional": [["Mg", 0.5641, 0.6558, 0.786], ["Sr", 0.411, 0.094, 0.0148], ["O", 0.3751, 0.1768, 0.5854], ["Sr", 0.9833, 0.5091, 0.7367], ["O", 0.6815, 0.6193, 0.8766], ["Sr", 0.7921, 0.1103, 0.3066], ["O", 0.9938, 0.8857, 0.6757], ["O", 0.865, 0.6645, 0.6867], ["Sr", 0.5001, 0.9227, 0.3492], ["O", 0.8101, 0.6551, 0.226], ["Sr", 0.5561, 0.1336, 0.512], ["O", 0.6175, 0.3157, 0.8678], ["Sr", 0.8404, 0.2847, 0.5603], ["Sr", 0.3197, 0.5736, 0.7306], ["O", 0.3233, 0.8891, 0.0135], ["Sr", 0.4614, 0.5622, 0.4913], ["Sr", 0.7616, 0.4558, 0.9057], ["Sr", 0.2428, 0.2469, 0.1876], ["Sr", 0.075, 0.1165, 0.3924], ["Sr", 0.6564, 0.9155, 0.8162], ["Sr", 0.0193, 0.5221, 0.0458], ["O", 0.6274, 0.4602, 0.084], ["Sr", 0.7477, 0.4787, 0.2255], ["Sr", 0.9637, 0.6251, 0.3498], ["O", 0.343, 0.4951, 0.3453], ["Sr", 0.7053, 0.6604, 0.5772], ["O", 0.2662, 0.1468, 0.3529], ["Mg", 0.4339, 0.8814, 0.1237], ["O", 0.362, 0.9429, 0.4858], ["Sr", 0.2366, 0.8171, 0.3959], ["O", 0.6611, 0.0026, 0.4133], ["O", 0.8739, 0.1199, 0.671], ["Sr", 0.7155, 0.794, 0.317], ["Sr", 0.5087, 0.3736, 0.6974], ["Sr", 0.1856, 0.8257, 0.6387], ["O", 0.8476, 0.3653, 0.7401], ["Mg", 0.2703, 0.0203, 0.2348], ["Mg", 0.8115, 0.6956, 0.8349], ["O", 0.4436, 0.6873, 0.8865], ["O", 0.0725, 0.0901, 0.7925], ["O", 0.6015, 0.4896, 0.3653], ["Sr", 0.4609, 0.8148, 0.5945], ["Mg", 0.0154, 0.0432, 0.6447], ["O", 0.4264, 0.2599, 0.1239], ["O", 0.4109, 0.5699, 0.1107], ["Sr", 0.2093, 0.5346, 0.214], ["Mg", 0.6445, 0.3465, 0.4148], ["O", 0.3169, 0.6972, 0.5395], ["Sr", 0.9543, 0.2335, 0.8315], ["O", 0.6521, 0.1278, 0.1607], ["Mg", 0.2893, 0.077, 0.4969], ["Mg", 0.9486, 0.7582, 0.5912], ["O", 0.6461, 0.2954, 0.5683], ["Sr", 0.9639, 0.8793, 0.3616], ["O", 0.1899, 0.6326, 0.9904], ["O", 0.1358, 0.6386, 0.6996], ["Sr", 0.3476, 0.3143, 0.4435], ["O", 0.9286, 0.6107, 0.9067], ["O", 0.1421, 0.386, 0.112], ["O", 0.0519, 0.884, 0.984], ["O", 0.9758, 0.1665, 0.2394], ["Sr", 0.484, 0.4204, 0.2284], ["Sr", 0.2054, 0.2221, 0.6978], ["O", 0.8331, 0.7802, 0.4775], ["Sr", 0.7785, 0.9652, 0.5622], ["O", 0.3181, 0.1696, 0.8569], ["Sr", 0.1844, 0.5558, 0.5103], ["O", 0.8677, 0.3925, 0.0772], ["Sr", 0.0223, 0.0254, 0.1289], ["Sr", 0.7116, 0.1888, 0.7616], ["O", 0.3272, 0.8878, 0.7628], ["Sr", 0.4599, 0.6713, 0.2702], ["Sr", 0.221, 0.339, 0.9332], ["O", 0.1329, 0.9489, 0.2822], ["O", 0.5701, 0.8106, 0.1713], ["Sr", 0.7315, 0.2481, 0.0434], ["O", 0.0559, 0.6703, 0.1912], ["Mg", 0.4053, 0.8402, 0.8925], ["Mg", 0.5137, 0.165, 0.2245], ["O", 0.9151, 0.0365, 0.4521], ["Sr", 0.0809, 0.7234, 0.8634], ["O", 0.3526, 0.4632, 0.8821], ["Sr", 0.1985, 0.0053, 0.9096], ["O", 0.6047, 0.0474, 0.6824], ["O", 0.6187, 0.7774, 0.7007], ["O", 0.0686, 0.7407, 0.4761], ["O", 0.5288, 0.5603, 0.67], ["Sr", 0.4181, 0.0575, 0.7341], ["O", 0.7943, 0.3207, 0.3625], ["O", 0.1497, 0.0794, 0.5678], ["Sr", 0.1868, 0.7935, 0.11], ["O", 0.523, 0.2574, 0.3542], ["O", 0.2128, 0.0884, 0.0967], ["O", 0.3298, 0.4327, 0.5939], ["O", 0.0743, 0.4711, 0.3636], ["Sr", 0.9237, 0.9642, 0.8525], ["O", 0.0974, 0.3562, 0.7973], ["O", 0.8004, 0.1071, 0.9259], ["Mg", 0.3402, 0.5948, 0.9737], ["O", 0.4291, 0.0272, 0.2005], ["O", 0.5536, 0.7427, 0.4325], ["Sr", 0.8972, 0.7616, 0.086], ["O", 0.7986, 0.8308, 0.9218], ["Sr", 0.4877, 0.3818, 0.9824], ["O", 0.3412, 0.8147, 0.2408], ["Sr", 0.9702, 0.3456, 0.2401], ["O", 0.8493, 0.9187, 0.1981], ["Sr", 0.5872, 0.6532, 0.0372], ["Sr", 0.6932, 0.9612, 0.0723], ["O", 0.525, 0.9421, 0.9459]]}, "structure_after_r2scan": {"lattice_angstrom": [[12.539, -0.082, 0.058], [-0.082, 12.425, -0.237], [0.058, -0.237, 12.483]], "sites_fractional": [["Mg", 0.5655, 0.6585, 0.7828], ["Sr", 0.4059, 0.0884, 0.0237], ["O", 0.3758, 0.1811, 0.5957], ["Sr", 0.9806, 0.5062, 0.7329], ["O", 0.6801, 0.6133, 0.871], ["Sr", 0.7927, 0.1127, 0.3038], ["O", 0.996, 0.8827, 0.682], ["O", 0.8629, 0.6589, 0.6789], ["Sr", 0.5025, 0.9191, 0.3514], ["O", 0.8063, 0.6571, 0.2223], ["Sr", 0.5523, 0.1332, 0.5126], ["O", 0.6149, 0.3125, 0.87], ["Sr", 0.8418, 0.274, 0.5598], ["Sr", 0.316, 0.5809, 0.7298], ["O", 0.3276, 0.8892, 0.0169], ["Sr", 0.4565, 0.5654, 0.4916], ["Sr", 0.7601, 0.4521, 0.9048], ["Sr", 0.2377, 0.2548, 0.1941], ["Sr", 0.0732, 0.1257, 0.4024], ["Sr", 0.665, 0.9236, 0.8092], ["Sr", 0.0239, 0.5161, 0.0324], ["O", 0.6302, 0.4552, 0.0861], ["Sr", 0.75, 0.4772, 0.2262], ["Sr", 0.9643, 0.6298, 0.3421], ["O", 0.3453, 0.4888, 0.3417], ["Sr", 0.7027, 0.6583, 0.5674], ["O", 0.2636, 0.1528, 0.3619], ["Mg", 0.4228, 0.8704, 0.1353], ["O", 0.3645, 0.9463, 0.4845], ["Sr", 0.2386, 0.8184, 0.3943], ["O", 0.6621, 0.0033, 0.4079], ["O", 0.8753, 0.1135, 0.6773], ["Sr", 0.7171, 0.7995, 0.3153], ["Sr", 0.4983, 0.3791, 0.7052], ["Sr", 0.1853, 0.8281, 0.6369], ["O", 0.8484, 0.3586, 0.7415], ["Mg", 0.2664, 0.0318, 0.2433], ["Mg", 0.8089, 0.6922, 0.8296], ["O", 0.4484, 0.6929, 0.8881], ["O", 0.0724, 0.0921, 0.8031], ["O", 0.6064, 0.4907, 0.3718], ["Sr", 0.4627, 0.8218, 0.5966], ["Mg", 0.017, 0.0409, 0.656], ["O", 0.4253, 0.2549, 0.133], ["O", 0.4144, 0.5562, 0.103], ["Sr", 0.2154, 0.5413, 0.2115], ["Mg", 0.6485, 0.3475, 0.4208], ["O", 0.3163, 0.702, 0.5398], ["Sr", 0.9512, 0.2349, 0.8419], ["O", 0.6485, 0.1249, 0.1609], ["Mg", 0.2897, 0.079, 0.5043], ["Mg", 0.9472, 0.7573, 0.5895], ["O", 0.6504, 0.2909, 0.5711], ["Sr", 0.9652, 0.8855, 0.3642], ["O", 0.1964, 0.6282, 0.9752], ["O", 0.132, 0.6388, 0.6923], ["Sr", 0.3514, 0.314, 0.4482], ["O", 0.9264, 0.6116, 0.9027], ["O", 0.1457, 0.3902, 0.11], ["O", 0.0521, 0.8831, 0.984], ["O", 0.9877, 0.1716, 0.2441], ["Sr", 0.4895, 0.4133, 0.2336], ["Sr", 0.206, 0.22, 0.7086], ["O", 0.8344, 0.7834, 0.4749], ["Sr", 0.7749, 0.9677, 0.5585], ["O", 0.3163, 0.1735, 0.8676], ["Sr", 0.1825, 0.5584, 0.5069], ["O", 0.87, 0.3863, 0.0706], ["Sr", 0.0261, 0.0242, 0.1342], ["Sr", 0.7101, 0.1907, 0.7574], ["O", 0.3244, 0.8911, 0.7643], ["Sr", 0.4675, 0.6615, 0.2672], ["Sr", 0.2267, 0.3485, 0.9336], ["O", 0.1352, 0.9501, 0.2868], ["O", 0.5663, 0.8103, 0.1673], ["Sr", 0.7226, 0.2461, 0.0417], ["O", 0.0527, 0.6653, 0.1779], ["Mg", 0.408, 0.8455, 0.89], ["Mg", 0.5122, 0.1602, 0.2302], ["O", 0.9089, 0.047, 0.4486], ["Sr", 0.08, 0.7232, 0.8587], ["O", 0.3676, 0.4609, 0.8685], ["Sr", 0.1988, 0.0059, 0.9122], ["O", 0.6073, 0.0431, 0.672], ["O", 0.6215, 0.7775, 0.6973], ["O", 0.0687, 0.7449, 0.4719], ["O", 0.5243, 0.5623, 0.6658], ["Sr", 0.4269, 0.0614, 0.7477], ["O", 0.7968, 0.322, 0.3629], ["O", 0.1482, 0.0771, 0.5738], ["Sr", 0.1848, 0.7902, 0.1042], ["O", 0.5251, 0.2573, 0.3592], ["O", 0.2128, 0.0892, 0.1042], ["O", 0.3226, 0.4394, 0.5926], ["O", 0.0746, 0.4782, 0.3568], ["Sr", 0.9229, 0.9627, 0.8583], ["O", 0.0939, 0.3607, 0.8077], ["O", 0.7928, 0.1021, 0.9254], ["Mg", 0.3485, 0.5941, 0.9678], ["O", 0.423, 0.0196, 0.2104], ["O", 0.5534, 0.745, 0.4303], ["Sr", 0.895, 0.7577, 0.0812], ["O", 0.7943, 0.8289, 0.9225], ["Sr", 0.4836, 0.3768, 0.9874], ["O", 0.3348, 0.7852, 0.2366], ["Sr", 0.9717, 0.3501, 0.2361], ["O", 0.8502, 0.9207, 0.1982], ["Sr", 0.5897, 0.6483, 0.034], ["Sr", 0.6918, 0.9584, 0.0693], ["O", 0.5192, 0.9637, 0.915]]}, "run_times": ["r²SCAN and HSE06 on the channel's crystal in our DFT code (8 atoms): 8 s on 16 vCPUs (Intel Xeon).", "melt and quench of the insulator on the channel with PET-MAD, 10 runs (280 atoms): 1,104 to 1,965 s each on 16 vCPUs (AMD EPYC).", "r²SCAN relaxation of the stack in our DFT code, 10 runs (376 atoms): 377 to 716 s each on 16 vCPUs (Intel Xeon).", "melt, quench and vibrations of the glass with PET-MAD, on its energy's gradient, 6 runs (110 atoms): 3,801 to 3,908 s each on 4 vCPUs (AMD EPYC).", "r²SCAN relaxation of the glass in our DFT code, 6 runs (110 atoms): 100 to 618 s each on 16 vCPUs (AMD EPYC, Intel Xeon).", "levels of the glass in our DFT code, once with HSE06 and twice with dielectric-dependent PBE0, 6 runs (110 atoms): 324 to 875 s each on 16 vCPUs (AMD EPYC, Intel Xeon)."]}